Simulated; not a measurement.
{"material": "amorphous Zr₅₀Nb₃₀La₂₀ oxide", "nominal_atomic_percent": {"La": 6.56, "Nb": 9.84, "O": 67.21, "Zr": 16.39}, "how_its_cells_were_made": "The learned potential PET-MAD-S 1.6 cooled 6 melts of about 98 atoms (starting temperature 3800 to 4400 K) at 83 to 97 K/ps, with its pressure corrected to DFT's, to 45% of their starting temperature, and then to 300 K in a few ps. VASP, in r²SCAN+rVV10 without spin, then relaxed each glass's atoms and volume at 0 K. Springs kept the hot anions from pairing. So fast a quench leaves more disorder than a real glass has, and the composition may really crystallise or unmix.", "cell": "Number 6 of 6. One cell's values scatter about the glass's.", "atoms_in_the_cell": {"La": 6, "Nb": 10, "O": 66, "Zr": 16}, "structure": {"method": "A learned potential's quench, last relaxed in r²SCAN+rVV10 by our DFT code.", "cubic_cell_side_angstrom": 10.848, "positions_angstrom": {"La": [[0.35, 9.59, 5.23], [0.78, 8.0, 8.95], [3.98, 9.48, 6.23], [5.91, 5.57, 5.54], [10.3, 4.13, 8.61], [1.39, 2.88, 5.47]], "Nb": [[2.34, 6.97, 4.88], [7.8, 9.35, 4.46], [0.76, 0.71, 8.1], [3.4, 10.72, 10.37], [6.79, 4.14, 9.07], [9.44, 4.34, 3.79], [4.79, 2.0, 7.92], [5.87, 5.62, 1.4], [2.83, 4.36, 8.6], [8.81, 10.21, 9.75]], "O": [[5.34, 5.71, 3.17], [9.0, 1.27, 9.76], [1.73, 0.52, 6.54], [9.59, 10.06, 3.21], [6.66, 7.46, 9.58], [4.95, 3.6, 4.53], [10.27, 3.69, 0.17], [5.49, 5.3, 10.15], [8.47, 3.17, 2.59], [7.17, 8.68, 2.88], [10.46, 10.11, 8.0], [10.43, 5.39, 2.71], [1.66, 4.57, 10.04], [2.27, 10.12, 1.17], [2.39, 7.15, 0.12], [10.26, 4.54, 5.58], [5.06, 8.39, 8.01], [6.45, 9.04, 5.75], [6.99, 0.18, 3.78], [10.44, 6.39, 7.77], [2.44, 4.99, 4.85], [7.0, 3.49, 0.3], [8.05, 0.84, 1.62], [1.3, 0.06, 3.46], [0.83, 8.13, 1.99], [7.59, 6.65, 6.93], [8.16, 5.54, 4.51], [5.53, 4.26, 7.67], [2.68, 8.67, 3.99], [6.22, 2.23, 9.26], [7.77, 2.37, 5.03], [4.17, 0.53, 4.68], [3.89, 2.97, 9.6], [10.74, 1.38, 1.35], [1.97, 8.33, 6.6], [3.07, 1.52, 0.75], [4.53, 9.77, 2.35], [8.99, 0.16, 5.44], [1.42, 4.32, 7.42], [4.59, 4.05, 1.44], [3.38, 2.87, 7.11], [1.83, 4.26, 1.71], [7.74, 10.48, 8.02], [4.02, 9.03, 10.52], [10.42, 2.53, 4.05], [8.28, 5.27, 9.52], [5.3, 0.38, 0.06], [2.71, 2.5, 3.42], [4.9, 7.17, 1.03], [6.01, 1.39, 6.59], [3.35, 6.15, 8.47], [4.1, 7.05, 5.62], [10.3, 1.92, 7.24], [4.11, 0.37, 8.48], [9.08, 8.38, 5.48], [1.15, 2.07, 9.4], [0.42, 7.1, 5.01], [8.91, 8.34, 8.96], [5.34, 1.53, 2.37], [8.09, 3.35, 7.83], [7.61, 9.54, 0.15], [7.64, 6.17, 1.34], [10.44, 6.67, 10.68], [1.9, 10.29, 9.25], [10.39, 9.73, 10.71], [2.67, 6.43, 2.81]], "Zr": [[8.44, 6.99, 10.52], [8.24, 1.44, 6.89], [8.95, 1.26, 3.56], [3.13, 8.25, 1.82], [4.63, 7.21, 9.68], [7.1, 8.4, 7.76], [5.15, 2.4, 0.4], [0.23, 10.06, 1.78], [0.97, 6.11, 1.22], [8.78, 2.45, 0.63], [9.54, 6.43, 6.02], [6.39, 10.38, 1.77], [3.43, 4.39, 3.13], [1.21, 2.73, 0.54], [3.16, 0.58, 2.88], [5.74, 1.82, 4.45]]}}, "density": {"method": "The volume that VASP's r²SCAN+rVV10 gave after the learned potential's quench.", "known_error": "It was 4% from the measured density (root mean square) in 45 oxide glasses and dense films.", "g_per_cm3": 5.57}, "thermal_conductivity": {"method": "Calculated by the harmonic theory of Allen and Feldman, in r²SCAN+rVV10 without spin, by our plane-wave PAW DFT code. That relaxed the cell's atoms again at its volume, to 0.003 eV/Å, and found its force constants by perturbation theory, at 500 eV and Γ. They were interpolated to 4×4×4 wavevectors, with the long-ranged forces of the Born charges. A mode's diffusivity sums its couplings to the others by the heat flux, and we gave that sum's delta function a Gaussian's standard deviation of 1.1 meV, which is four spacings of the lower half of the modes. The modes have Bose–Einstein statistics, and the structure is frozen at every temperature. Anharmonicity, the long free paths of sound waves, any electrons' heat and a film's interfaces are left out.", "known_error": "It usually reads low, and it failed its check on films. For about 55 bulk oxide glasses at room temperature, it gave a median 0.8 of the measured value, and 0.65 to 1.1 for eight in ten. About a quarter of those were measured as diffusivities, which we multiplied by our own heat capacities. For 19 oxide and nitride films the median was 0.8 too, but that range was 0.5 to 1.6, and it predicted the changes between one laboratory's films no better than assuming none. In–Zn and In–Ga–Zn oxides read 0.45 to 0.75, and no oxide of Hf or Zr could be checked. Other temperatures are nearly unchecked, and the cold values can be much lower still, as Si₃N₄'s was at 100 K.", "at_300_k_w_per_m_k": 0.921, "along_x_y_and_z_at_300_k_w_per_m_k": [0.913, 0.952, 0.899], "by_temperature_w_per_m_k": {"100 K": 0.446, "150 K": 0.629, "200 K": 0.761, "250 K": 0.855, "300 K": 0.921, "400 K": 1.0, "500 K": 1.05, "600 K": 1.08}}, "dielectric_response": {"method": "Perturbation theory in r²SCAN+rVV10 by our DFT code, on a shifted 2×2×2 mesh, with the ions' part from the harmonic modes at Γ. One soft mode can dominate that part in a cell.", "known_error": "These weren't themselves checked against measurements. In 356 oxide cells both constants were a median 2% above those of a method in VASP, whose static constant erred by about 25% against measured oxides. That one was 1.6 to 1.8 times too high for five of nine films with much La or Zr, and only 0.4 to 0.6 of the four highest measured constants, those of Nb₂O₅, SrTa₂O₆, LaLuO₃ and a bismuth borate.", "electronic_dielectric_constant": 4.75, "static_dielectric_constant": 26.1, "mean_born_charges_e": {"La": 4.5, "Nb": 5.67, "O": -2.57, "Zr": 5.36}}, "run_times": ["r²SCAN+rVV10 relaxation, perturbation theory with a field and Allen–Feldman sums in our DFT code (98 atoms): 607 s on 16 vCPUs (AMD EPYC)."]}